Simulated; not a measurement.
{"film": "amorphous Zr₂Al₂O₇", "guest": "Ba", "charge": "+2", "method": "Plane-wave PAW DFT in our DFT code, at Γ, in fixed periodic cells with one added atom of the guest. Many starts were proposed by a learned potential, and r²SCAN found every structure here, with a cutoff of 330 eV, coarse grids and a held total spin. Energies are single points at those structures, with a free spin and the program's search for lower electronic states, in r²SCAN, r²SCAN+rVV10 and PBEsol at 570 eV, and in HSE06 and DD-PBE0 at 510 eV. (The cutoffs are smooth, and the program's warnings quote their upper ends, 10% higher.) Another method may prefer another site, spin or path than r²SCAN's. DD-PBE0 is PBE0 with 1/ε∞ of exact exchange, here 0.26. A full shell with a wide gap was tested for a magnetic state only in r²SCAN. There is no spin–orbit coupling, and no thermal or zero-point term. A cell's highest filled and lowest empty Kohn–Sham levels are given where they lie at the guest, shifted for its images, which can put them outside the gap.", "cells": "The film is modelled by 6 periodic cells, with no surface, which were chosen from 8 for a low energy and a wide gap. First the learned potential PET-MAD-S 1.6 quenched them from the melt at a median rate of about 60 K/ps, with springs to keep hot anions from pairing. r²SCAN, in an earlier build of our DFT code, then aged each by keeping whichever of over 100 local disturbances lowered it, and r²SCAN+rVV10 relaxed it to zero stress. This record uses 2 of them.", "check_against_measurements": "This film and charge haven't been checked. In the method's main check, which it missed, singly charged ions' barriers in SiO₂ and As₂Se₃ were about a quarter too low. Six looser comparisons were from 56% too low to 31% too high, and four disputed or doubtful measurements were missed by factors of 2 to 9.", "known_errors": "Cells' barriers scatter by a median 21% of their mean. A missed chain leaves a barrier too high, and a missed site too low. Searched twice as hard from another seed, 11 barriers under 2.8 eV moved by a mean of 7% (37% at worst). Higher ones are usually too high: 11 moved by a mean of 12% (39% at worst), mostly downwards. The RPA, at r²SCAN's structures, differed from 113 full shells' barriers by a mean of 4%, and VASP's r²SCAN from 14 barriers by 1%. In cells four times as large, 9 barriers at charge +1 moved by a mean of 1.4%, and 3 other saddles weren't found again. Real films have rarer and deeper traps, and other defects, than a few small cells do.", "film_alone": {"atoms_in_a_cell": {"Al": 20, "O": 70, "Zr": 20}, "density_g_per_cm3": 4.74, "r²SCAN_permittivity_at_Γ_as_a_median_of_three_cells": {"static": 15.85, "optical": 3.91}, "gap_at_Γ_eV": {"r²SCAN": 4.27, "r²SCAN+rVV10": 4.26, "PBEsol": 3.74, "HSE06": 5.4, "DD-PBE0": 6.26}}, "definitions": "A cell's barrier is the highest top on the lowest chain of hops found that takes the guest from its lowest site to a site at least 10 Å away, and counts from the lowest site. The search, in r²SCAN, pulled the guest from the low sites in many directions, ran elastic bands between some of them, converged the saddles that mattered, and relaxed to both sides of each. The other methods were run only at the first site and r²SCAN's one or two highest tops, so they can miss their own highest. It's that atom's own barrier, with no field and no other defect. The charge is the whole cell's, and the barrier has no correction for its images. The film's strain energy is that of its atoms as they stand, with the guest taken away, over the untouched film. Its lasting change compares the last site with the first, each emptied and relaxed. Two of the film's atoms count as bonded up to 0.33 Å over their covalent radii's sum, unless both are Si, Ge, B or P and they share two or more N, O or C neighbours. A bond is listed as broken or made only if their distance also changes by over 0.5 Å, and a metal's contacts with metals, Si or Ge aren't listed.", "this_charge's_mean_energy_over_the_stablest_at_mid-gap_eV": {"r²SCAN": 0.0, "HSE06": 0.0}, "mean_barrier_eV": {"r²SCAN+rVV10": 8.26, "PBEsol": 7.46, "HSE06": 7.97, "DD-PBE0": 8.01}, "methods_spread_percent_of_r²SCAN's": 10, "methods_agree_on_the_cells'_order": true, "rates": {"about": "log₁₀ of the rate a second of such a move, from each method's mean barrier, with an assumed prefactor of 10¹³ a second, no field, and the film and the charge unchanged. An error of 0.2 eV is 1.5 powers of ten at 400 °C.", "100 °C": {"r²SCAN": -97.9, "r²SCAN+rVV10": -98.6, "PBEsol": -87.8, "HSE06": -94.6, "DD-PBE0": -95.2, "r²SCAN's_slowest_and_fastest_cells": [-114.4, -81.3]}, "400 °C": {"r²SCAN": -48.5, "r²SCAN+rVV10": -48.8, "PBEsol": -42.9, "HSE06": -46.7, "DD-PBE0": -47.0, "r²SCAN's_slowest_and_fastest_cells": [-57.6, -39.3]}}, "by_cell": {"cell 1": {"search": "3 paths that a learned potential proposed, 271 pulls and 8 bands met 188 sites and 37 converged saddles, in 18,425 force calls, of which the last 3,231 gained little or nothing.", "barrier_eV": {"r²SCAN": 6.98, "r²SCAN+rVV10": 7.03, "PBEsol": 6.19, "HSE06": 6.66, "DD-PBE0": 6.69}, "r²SCAN": {"lowest_site": {"film's_bonds_changed": {"broken": {"Al–O": 11, "Zr–O": 14}, "made": {"Al–O": 18, "Zr–O": 19}}, "neighbours_Å": "O 2.56, O 2.71, O 2.75, O 2.79, O 2.83, O 2.89, O 2.92, O 2.92, O 3.34", "guest's_Bader_charge_e": 1.59, "cell's_moment_μB": 0, "film's_strain_energy_eV": 3.58}, "highest_top": {"distance_from_the_lowest_site_Å": 2.5, "film's_bonds_changed_since_then": {"broken": {"Al–O": 5, "Zr–O": 12}, "made": {"Al–O": 5, "Zr–O": 9}}, "neighbours_Å": "O 2.29, O 2.48, O 2.50, O 2.55, O 2.70, O 2.97, O 3.25", "guest's_Bader_charge_e": 1.52, "cell's_moment_μB": 0, "highest_filled_level": {"over_the_film's_valence_edge_eV": -0.05, "share_on_the_guest": 0.07}, "film's_strain_energy_eV": 9.58, "atoms_within_3.6_Å_of_the_guest_xyz": "O 0.12 0.09 -2.29; O 0.23 -2.43 -0.45; O 0.54 1.02 2.22; O -1.64 -1.41 1.36; O -2.08 1.52 -0.80; O 2.94 -0.39 0.17; Zr 2.22 -0.16 2.02; Zr -1.63 0.53 -2.63; Al -1.48 -2.83 0.25; O -2.56 -1.15 -1.64; O 0.31 3.38 -0.78; O 1.84 -2.25 1.97; Al 1.38 -2.66 -1.87; O -2.20 2.10 1.88"}, "hops": [{"top_is": "the highest point of a pull or a band, as no saddle converged", "neighbours_at_the_top_Å": "O 2.36, O 2.37, O 2.56, O 2.60, O 2.65, O 2.65, O 2.72, Zr 3.01", "next_site_eV": 0.0, "neighbours_there_Å": "O 2.66, O 2.70, O 2.72, O 2.74, O 2.83, O 2.90, O 2.91, O 3.06, O 3.32, O 3.36", "guest_moves_Å": 0.1, "film's_largest_move_Å": 0.6}, {"neighbours_at_the_top_Å": "O 2.29, O 2.48, O 2.50, O 2.55, O 2.70, O 2.97, O 3.25", "neighbours_there_Å": "O 2.44, O 2.52, O 2.60, O 2.63, O 2.69, O 2.83, O 3.00, Zr 3.23, O 3.30", "guest_moves_Å": 1.0, "film's_largest_move_Å": 3.4, "lesser_sites_passed": 1}, {"neighbours_at_the_top_Å": "O 2.32, O 2.34, O 2.52, O 2.65, O 2.79, O 2.81, O 3.37", "neighbours_there_Å": "O 2.48, O 2.57, O 2.59, O 2.77, O 2.77, O 2.78, O 2.79, O 2.81, O 2.95, Al 2.96", "guest_moves_Å": 4.5, "film's_largest_move_Å": 1.8, "lesser_sites_passed": 3}, {"top_is": "the highest point of a pull or a band, as no saddle converged", "neighbours_at_the_top_Å": "O 2.42, O 2.43, O 2.45, O 2.46, O 2.52, Al 2.65, O 2.74, O 2.89, O 2.89, O 3.19", "guest_moves_Å": 0.3, "film's_largest_move_Å": 1.0, "lesser_sites_passed": 3}, {"neighbours_at_the_top_Å": "O 2.31, O 2.42, O 2.46, O 2.47, O 2.52, O 2.58, O 2.95", "neighbours_there_Å": "O 2.42, O 2.56, O 2.71, O 2.76, O 2.81, O 2.82, O 2.94, O 3.04, O 3.15", "guest_moves_Å": 6.6, "film's_largest_move_Å": 2.4, "lesser_sites_passed": 9}, {"neighbours_at_the_top_Å": "O 2.32, O 2.43, O 2.44, O 2.48, O 2.69, O 2.84, O 3.09", "neighbours_there_Å": "O 2.27, O 2.46, O 2.75, O 2.77, O 2.85, O 2.86, O 2.92, Zr 3.06, O 3.10", "guest_moves_Å": 3.6, "film's_largest_move_Å": 2.5, "lesser_sites_passed": 2}], "film's_bonds_changed_at_the_end": {"broken": {"Al–O": 17, "Zr–O": 25}, "made": {"Al–O": 14, "Zr–O": 24}}, "lasting_change_in_the_film_eV": 2.86}}, "cell 2": {"search": "3 paths that a learned potential proposed, 364 pulls and 20 bands met 174 sites and 31 converged saddles, in 19,264 force calls, of which the last 4,553 gained little or nothing.", "barrier_eV": {"r²SCAN+rVV10": 9.49, "PBEsol": 8.74, "HSE06": 9.28, "DD-PBE0": 9.34}, "r²SCAN": {"lowest_site": {"film's_bonds_changed": {"broken": {"Al–O": 13, "Zr–O": 20}, "made": {"Al–O": 15, "Zr–O": 16}}, "neighbours_Å": "O 2.65, O 2.66, O 2.66, O 2.67, O 2.72, O 2.75, O 2.86, O 2.86, O 2.90, O 3.01, O 3.32", "guest's_Bader_charge_e": 1.59, "cell's_moment_μB": 0, "film's_strain_energy_eV": 3.1, "atoms_within_3.6_Å_of_the_guest_xyz": "O -0.50 0.33 -2.58; O 0.88 -2.50 -0.17; O 1.39 -1.17 1.94; O -0.01 0.94 2.50; O 2.14 -0.44 -1.62; O 0.13 2.64 0.75; O 2.49 1.10 0.87; O -1.54 -2.11 1.16; O -1.35 -2.02 -1.59; O -2.56 1.15 1.09; Al -1.25 2.12 1.92; Al -1.02 2.05 -2.36; Al 2.49 -2.05 -0.75; O 0.64 2.56 -2.01; Al 2.92 -0.32 1.86; Zr 0.47 -2.93 1.88"}, "highest_top": {"distance_from_the_lowest_site_Å": 10.7, "film's_bonds_changed_since_then": {"broken": {"Al–O": 15, "Zr–O": 21}, "made": {"Al–O": 16, "Zr–O": 21}}, "neighbours_Å": "O 2.26, O 2.37, O 2.42, O 2.48, O 2.57, Al 2.67, Zr 3.04, O 3.31", "guest's_Bader_charge_e": 1.45, "cell's_moment_μB": 0, "film's_strain_energy_eV": 8.11, "atoms_within_3.6_Å_of_the_guest_xyz": "O -2.21 0.51 0.00; O 1.38 -1.78 -0.71; O -1.21 -2.03 0.52; O 1.79 1.44 0.94; O 0.86 1.92 -1.47; Al 0.42 2.63 0.16; Al -2.51 -0.88 1.02; O -0.33 2.35 1.82; Zr 2.98 -0.43 0.44; Al 0.06 -3.07 -0.28; O -1.82 -0.13 2.52; O -1.33 2.79 -0.70; Al 1.45 -1.54 -2.46; Al -0.85 2.17 -2.34; O -0.19 -1.36 -3.01; O 2.20 -1.59 1.91"}, "hops": [{"top_eV": 7.8, "neighbours_at_the_top_Å": "O 2.34, O 2.43, O 2.49, O 2.60, O 2.62, O 2.66, O 3.14, O 3.31", "next_site_eV": 2.11, "guest_moves_Å": 3.7, "film's_largest_move_Å": 1.6, "lesser_sites_passed": 3}, {"top_eV": 7.8, "neighbours_at_the_top_Å": "O 2.41, O 2.45, O 2.46, O 2.55, O 2.59, O 2.67, O 2.72, Zr 2.97", "next_site_eV": 3.54, "neighbours_there_Å": "O 2.43, O 2.55, O 2.60, O 2.67, O 2.72, O 2.81, O 2.89, O 2.93, O 3.26", "guest_moves_Å": 8.0, "film's_largest_move_Å": 3.8, "lesser_sites_passed": 4}, {"top_eV": 8.02, "neighbours_at_the_top_Å": "O 2.30, O 2.43, O 2.48, O 2.59, O 2.71, O 3.01, O 3.10", "next_site_eV": 1.36, "neighbours_there_Å": "O 2.54, O 2.59, O 2.63, O 2.66, O 2.67, O 2.70, O 3.00, O 3.20, O 3.39", "guest_moves_Å": 0.3, "film's_largest_move_Å": 1.9, "lesser_sites_passed": 6}, {"top_eV": 5.02, "neighbours_at_the_top_Å": "O 2.42, O 2.46, O 2.49, O 2.62, O 2.63, O 2.64, O 3.25, O 3.26", "next_site_eV": 3.37, "neighbours_there_Å": "O 2.46, O 2.57, O 2.58, O 2.61, O 2.63, O 2.69, O 2.85, O 3.00, O 3.29, O 3.37", "guest_moves_Å": 3.6, "film's_largest_move_Å": 1.7, "lesser_sites_passed": 2}, {"top_eV": 5.85, "top_is": "the highest point of a pull or a band, as no saddle converged", "neighbours_at_the_top_Å": "O 2.38, O 2.39, O 2.56, O 2.68, O 2.71, O 2.73, O 3.15", "next_site_eV": 1.02, "neighbours_there_Å": "O 2.44, O 2.53, O 2.63, O 2.66, O 2.87, O 2.94, O 3.01, O 3.10, O 3.29", "guest_moves_Å": 3.4, "film's_largest_move_Å": 1.9, "lesser_sites_passed": 4}, {"top_is": "the highest point of a pull or a band, as no saddle converged", "neighbours_at_the_top_Å": "O 2.26, O 2.37, O 2.42, O 2.48, O 2.57, Al 2.67, Zr 3.04, O 3.31", "next_site_eV": 6.69, "neighbours_there_Å": "O 2.48, O 2.50, O 2.55, O 2.63, O 2.63, O 2.69, O 2.81, O 2.93, O 2.95, O 2.98, Zr 3.15", "guest_moves_Å": 6.4, "film's_largest_move_Å": 2.3}], "film's_bonds_changed_at_the_end": {"broken": {"Al–O": 16, "Zr–O": 20}, "made": {"Al–O": 19, "Zr–O": 18}}, "lasting_change_in_the_film_eV": -0.64}}}, "doubts": ["Some of these results are doubtful; see the notes after them."], "notes_on_the_results": {"doubts": ["In cell 1 the guest leaves the film damaged, so a lower way probably exists, which may be a collective one.", "The highest top in cell 2 is the highest point of a pull or a band, as no saddle converged, so it's rough, and more often too high than too low."]}, "run_times": ["further relaxations at one charge, in r²SCAN at the searches' cutoff, in our DFT code, 2 runs (111 atoms): 50 to 77 s each on one H100.", "a stretch of the search for hops, in r²SCAN at the searches' cutoff, in our DFT code, 4 runs (111 atoms): 313 to 1,488 s each on one H100.", "searches for saddles and their ends with a learned potential, and not DFT, 4 runs (111 atoms): 696 to 763 s each on one shared H100.", "saddles from proposed paths, in r²SCAN at the searches' cutoff, in our DFT code, 2 runs (111 atoms): 95 to 146 s each on one H100.", "single points in r²SCAN, with the search for lower states, in our DFT code, 8 runs (110 to 111 atoms): 130 to 534 s each on 8 vCPUs (AMD EPYC 9755).", "single points in r²SCAN, then r²SCAN+rVV10, then PBEsol, with the search for lower states, in our DFT code, 5 runs (111 atoms): 109 to 186 s each on 8 vCPUs (AMD EPYC 9755).", "single points in HSE06, then DD-PBE0, with the search for lower states, in our DFT code, 5 runs (111 atoms): 15 to 36 s each on one H100.", "relaxations of the film with the guest taken out, in r²SCAN at the searches' cutoff, in our DFT code, 2 runs (110 atoms): 217 to 300 s each on 4 vCPUs (AMD EPYC 9755).", "bands that could complete a lower chain, in r²SCAN at the searches' cutoff, in our DFT code (111 atoms): 23 s on one H100."]}